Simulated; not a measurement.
{"material": "amorphous SiO₂/largely crystalline HfO₂ with an oxide layer of 50% Mo and 50% Y", "family": "dipole layers between amorphous silica and largely crystalline hafnia", "design": {"dopant": "Y", "codopant": "Mo", "share": 50}, "added_cations_1e14_per_cm2": {"Mo": 3.63, "Y": 3.63}, "method": "Learned potentials made this structure. NEP89 quenched the two films, and PET-MAD relaxed them, and then, with every mass set to 25 u, melted the middle of the stack at 5000 K, held it at 3200 K for 4.5 ps, cooled it to 1400 K in 9 ps and then to 100 K, and relaxed it. r²SCAN at 500 eV (PAW, Γ point, dipole correction) then relaxed it for up to 12 steps, towards 0.12 eV/Å. Atoms tagged 0 stayed where the potentials put them, and those tagged 2 moved as one body. The undoped stacks' and crystalline oxides' values were calculated beforehand in the DFT code, with the same PAW files. A threshold shift is the vacuum step of a blank, which is the same stack with a layer of HfO₂, less this stack's.", "check_against_measurements": "This method missed its check: for six elements, differences between mean shifts were 0.32 V off, where 0.25 was allowed and predicting no change gives 0.44. That supports a large change's direction, and not its size. The other quantities are unchecked. No measured shift was compared for Mo. Measured with Y alone, in other stacks: −0.14 V for 0.1 nm of its oxide, and −0.22 V for 0.7 nm (Zheng et al., IEEE Transactions on Electron Devices, 2022).", "limits": "There is no silicon channel, gate metal or fixed charge, and the layer was put at the interface by hand. The potentials have no explicit long-range electrostatics. PET-MAD's energies favour large dipoles more than r²SCAN's do, so it probably exaggerates differences between layers. The slab's free faces can set its gap. The melt's height is fixed by an assumed volume for each oxide, which the added thickness mostly repeats.", "note": "This is one small glass. Its step scatters from glass to glass by 0.6 to 1.2 V, depending on the layer, so only the mean of many is a prediction. A state's shares are as the DFT code divides it among the atoms, and another division would give other shares.", "zero_of_the_shifts": "The blank only adds HfO₂ to HfO₂, which should shift nothing, yet its vacuum step lies 0.26 ± 0.05 V from that of the stack with no layer, for an unknown cause. So the zero of these shifts is unsure by about that much, and those from the blank were mostly more negative than the measured ones. This layer's mean shift is negative from the blank and positive from the stack with no layer, so the calculation doesn't show which way it moves a threshold.", "threshold_shift_of_all_cells_V": {"mean": -0.226, "standard_error": 0.074, "cells": 128, "mean_from_the_stack_with_no_layer": 0.039}, "r2SCAN": {"vacuum_step_hafnia_less_silica_eV": -1.887, "slab_gap_eV": 2.294, "highest_filled_state_shares": {"Si": 0.02, "O": 0.95, "Hf": 0.0, "Y": 0.02, "Mo": 0.0}, "lowest_empty_state_shares": {"Si": 0.0, "O": 0.41, "Hf": 0.06, "Y": 0.0, "Mo": 0.54}, "threshold_shift_V": 0.514, "largest_force_left_eV_per_angstrom": 0.111, "dopants": {"Mo": {"effective_coordination_number": 4.09, "oxygen_bond_angstrom": 1.8, "share_of_its_oxygens_on_Si": 0.11, "share_of_its_oxygens_on_Hf": 0.56}, "Y": {"effective_coordination_number": 5.49, "oxygen_bond_angstrom": 2.28, "share_of_its_oxygens_on_Si": 0.33, "share_of_its_oxygens_on_Hf": 0.48}}, "Si_O_Si_bridges": 44, "oxygens_on_one_Si": 8, "O_O_bonds": 0}, "structure_from_the_learned_potentials": {"cell_angstrom": [10.5, 10.5, 30.0], "elements": "Si Si Si O Si O Si O O O O Si Si Si Si O O Si O Si Si O O Si O Si O O Si O O Si O Si O Si Si O Si Si Si O O O O O O O O Si O O O O Si O O O O O O O O O O O O O O O O O O Hf Hf O O O O O O O O O Hf O O O O O O O O Hf O O O Hf O Hf O O Hf O Hf Hf Hf O O O Hf O O Hf Hf O O Hf O O Hf Hf O O O Hf Hf O O Hf Hf O Hf O O O O Hf Hf O O Hf O O O O O Y O Mo Y O O O O O O Mo O Y O O O O O Mo O O Mo Y", "tags": "10111100011101110101110110100110100001000111000001010100100100000101011121111211211122212221211122121122112222222211222211212111121121211212122111111111111111111111111111", "positions_angstrom": [[2.908, 7.05, 11.256], [4.583, 10.281, 6.209], [5.545, 6.08, 11.106], [9.382, 2.352, 12.027], [0.812, 9.135, 11.671], [8.215, 3.901, 10.181], [7.96, 3.932, 8.595], [3.571, 0.845, 5.451], [2.392, 4.998, 7.713], [2.751, 0.584, 12.654], [5.922, 6.877, 9.759], [8.364, 6.265, 12.079], [2.43, 1.911, 5.968], [3.847, 0.618, 11.498], [4.374, 3.269, 10.416], [3.156, 0.678, 10.002], [4.439, 0.126, 7.812], [1.703, 4.319, 11.489], [9.932, 1.533, 7.467], [9.394, 3.752, 11.246], [9.251, 0.783, 11.487], [4.366, 6.828, 11.918], [4.771, 2.489, 8.99], [8.053, 7.915, 14.676], [5.3, 4.533, 10.702], [3.667, 1.329, 8.614], [3.177, 6.612, 9.722], [2.744, 3.464, 5.54], [8.448, 7.494, 6.766], [8.61, 7.273, 13.299], [5.078, 10.166, 11.813], [3.612, 7.319, 6.496], [2.327, 8.565, 11.351], [7.721, 10.218, 6.028], [0.664, 5.128, 5.847], [2.115, 6.365, 8.545], [6.062, 6.389, 8.235], [8.062, 0.122, 12.304], [2.249, 4.91, 6.088], [8.604, 1.15, 8.321], [9.87, 1.815, 5.864], [2.843, 3.812, 10.446], [10.453, 8.606, 10.388], [8.88, 6.658, 10.584], [9.361, 3.34, 5.526], [0.924, 1.578, 5.399], [7.606, 2.42, 8.136], [9.434, 7.773, 8.044], [8.337, 8.736, 5.726], [9.938, 7.356, 9.531], [4.711, 6.505, 7.374], [4.475, 2.212, 11.664], [7.852, 10.403, 7.64], [0.237, 0.146, 11.739], [9.651, 4.77, 6.27], [9.295, 4.494, 7.842], [0.654, 6.353, 9.201], [6.132, 10.405, 5.682], [3.072, 6.178, 5.44], [9.087, 4.826, 12.466], [4.128, 8.732, 5.91], [7.008, 7.414, 7.46], [8.808, 6.131, 5.936], [6.715, 4.896, 8.224], [2.352, 7.602, 7.506], [0.562, 8.47, 13.14], [8.712, 0.802, 5.284], [4.801, 10.135, 16.767], [2.51, 1.845, 7.595], [8.972, 0.897, 9.872], [6.791, 6.042, 12.103], [1.871, 5.928, 11.825], [8.858, 1.667, 24.642], [1.633, 3.698, 17.146], [1.868, 0.364, 20.564], [6.25, 9.773, 18.908], [0.574, 3.227, 18.835], [8.827, 3.418, 22.688], [0.573, 10.497, 19.241], [5.366, 1.995, 14.622], [1.173, 8.653, 24.716], [2.654, 8.953, 20.686], [5.715, 2.269, 17.811], [8.973, 6.651, 18.498], [4.982, 5.156, 23.172], [8.861, 8.66, 24.652], [8.825, 10.407, 22.696], [4.777, 4.436, 19.405], [6.102, 3.409, 22.876], [3.612, 1.66, 24.654], [8.83, 6.918, 22.686], [2.693, 2.26, 20.354], [0.857, 6.912, 22.887], [1.173, 3.552, 20.739], [0.487, 5.746, 14.259], [6.09, 5.197, 17.235], [3.613, 8.651, 24.642], [7.571, 6.909, 24.268], [10.169, 5.089, 21.086], [10.237, 5.164, 23.173], [8.057, 6.947, 15.96], [2.414, 5.049, 20.825], [7.566, 3.413, 24.268], [3.578, 6.889, 22.694], [7.063, 10.138, 20.763], [2.244, 6.975, 20.907], [10.238, 8.659, 23.185], [3.572, 10.412, 22.697], [3.573, 3.4, 22.688], [3.611, 5.147, 24.648], [10.238, 1.661, 23.18], [1.171, 1.662, 24.71], [1.168, 5.161, 24.706], [7.569, 10.411, 24.276], [9.154, 6.781, 20.413], [2.873, 2.001, 17.521], [0.85, 3.411, 22.89], [2.322, 10.407, 24.286], [6.422, 8.657, 24.7], [0.851, 10.408, 22.902], [9.195, 2.236, 18.99], [6.676, 2.308, 16.122], [6.416, 5.16, 24.698], [1.537, 2.96, 15.385], [8.858, 5.168, 24.639], [8.461, 5.19, 17.087], [4.564, 2.144, 19.433], [7.164, 0.362, 15.759], [8.28, 3.914, 18.649], [2.321, 6.903, 24.279], [4.393, 8.85, 19.369], [8.311, 8.575, 20.64], [4.981, 1.661, 23.178], [5.451, 1.446, 20.997], [6.419, 1.666, 24.701], [8.083, 1.15, 20.113], [9.551, 1.479, 14.635], [4.989, 8.655, 23.176], [6.644, 9.074, 16.99], [6.097, 10.41, 22.892], [2.445, 9.151, 17.64], [2.322, 3.407, 24.277], [6.103, 6.905, 22.877], [0.442, 7.583, 20.168], [5.344, 8.779, 21.089], [6.572, 8.598, 14.749], [3.655, 0.276, 19.194], [10.163, 3.689, 14.442], [0.335, 0.018, 16.597], [1.139, 7.347, 14.523], [6.326, 0.027, 13.499], [1.63, 3.512, 12.868], [0.33, 4.084, 10.641], [3.203, 5.076, 17.222], [0.227, 1.737, 21.126], [0.601, 7.747, 16.157], [8.739, 1.651, 17.167], [3.117, 0.168, 16.993], [3.604, 6.901, 19.402], [0.038, 8.719, 18.095], [5.37, 7.557, 17.877], [8.548, 9.396, 17.401], [2.652, 0.38, 15.343], [9.057, 9.233, 14.824], [7.943, 3.825, 15.599], [9.276, 0.267, 15.873], [2.829, 7.269, 14.534], [10.357, 4.592, 16.62], [4.66, 5.662, 18.135], [3.099, 2.172, 13.95]]}, "structure_after_r2SCAN": {"cell_angstrom": [10.5, 10.5, 30.0], "elements": "Si Si Si O Si O Si O O O O Si Si Si Si O O Si O Si Si O O Si O Si O O Si O O Si O Si O Si Si O Si Si Si O O O O O O O O Si O O O O Si O O O O O O O O O O O O O O O O O O Hf Hf O O O O O O O O O Hf O O O O O O O O Hf O O O Hf O Hf O O Hf O Hf Hf Hf O O O Hf O O Hf Hf O O Hf O O Hf Hf O O O Hf Hf O O Hf Hf O Hf O O O O Hf Hf O O Hf O O O O O Y O Mo Y O O O O O O Mo O Y O O O O O Mo O O Mo Y", "tags": "10111100011101110101110110100110100001000111000001010100100100000101011121111211211122212221211122121122112222222211222211212111121121211212122111111111111111111111111111", "positions_angstrom": [[2.94, 7.049, 11.224], [4.583, 10.281, 6.209], [5.584, 6.074, 11.111], [9.413, 2.346, 12.001], [0.873, 9.144, 11.658], [8.228, 3.893, 10.18], [7.96, 3.932, 8.595], [3.571, 0.845, 5.451], [2.392, 4.998, 7.713], [2.814, 0.609, 12.668], [5.935, 6.874, 9.761], [8.402, 6.277, 12.052], [2.43, 1.911, 5.968], [3.905, 0.613, 11.504], [4.398, 3.276, 10.404], [3.199, 0.665, 10.014], [4.439, 0.126, 7.812], [1.728, 4.33, 11.455], [9.932, 1.533, 7.467], [9.411, 3.755, 11.244], [9.303, 0.781, 11.47], [4.386, 6.813, 11.905], [4.771, 2.489, 8.99], [8.286, 7.876, 14.674], [5.337, 4.525, 10.723], [3.667, 1.329, 8.614], [3.203, 6.595, 9.698], [2.744, 3.464, 5.54], [8.448, 7.494, 6.766], [8.688, 7.372, 13.181], [5.145, 10.185, 11.858], [3.612, 7.319, 6.496], [2.378, 8.571, 11.292], [7.721, 10.218, 6.028], [0.664, 5.128, 5.847], [2.115, 6.365, 8.545], [6.062, 6.389, 8.235], [8.151, 0.098, 12.324], [2.249, 4.91, 6.088], [8.604, 1.15, 8.321], [9.87, 1.815, 5.864], [2.872, 3.822, 10.422], [10.458, 8.56, 10.441], [8.867, 6.623, 10.53], [9.361, 3.34, 5.526], [0.924, 1.578, 5.399], [7.606, 2.42, 8.136], [9.434, 7.773, 8.044], [8.337, 8.736, 5.726], [9.94, 7.349, 9.527], [4.711, 6.505, 7.374], [4.511, 2.22, 11.652], [7.852, 10.403, 7.64], [0.3, 0.156, 11.683], [9.651, 4.77, 6.27], [9.295, 4.494, 7.842], [0.66, 6.353, 9.201], [6.132, 10.405, 5.682], [3.072, 6.178, 5.44], [9.124, 4.842, 12.458], [4.128, 8.732, 5.91], [7.008, 7.414, 7.46], [8.808, 6.131, 5.936], [6.715, 4.896, 8.224], [2.352, 7.602, 7.506], [0.726, 8.541, 13.169], [8.712, 0.802, 5.284], [5.058, 10.256, 16.794], [2.51, 1.845, 7.595], [8.98, 0.876, 9.864], [6.824, 6.059, 12.118], [1.889, 5.938, 11.785], [9.199, 1.848, 24.618], [1.951, 3.858, 17.087], [2.144, 0.565, 20.458], [6.519, 9.942, 18.898], [0.977, 3.397, 18.798], [9.169, 3.599, 22.664], [0.805, 10.815, 19.09], [5.58, 1.983, 14.596], [1.514, 8.834, 24.692], [2.89, 9.156, 20.658], [5.964, 2.406, 17.772], [9.206, 6.674, 18.502], [5.323, 5.336, 23.148], [9.202, 8.84, 24.628], [9.166, 10.588, 22.672], [5.073, 4.605, 19.45], [6.443, 3.59, 22.852], [3.953, 1.841, 24.63], [9.172, 7.098, 22.663], [3.01, 2.431, 20.388], [1.199, 7.093, 22.863], [1.479, 3.761, 20.7], [0.539, 5.832, 14.207], [6.408, 5.323, 17.29], [3.955, 8.832, 24.618], [7.913, 7.09, 24.245], [10.511, 5.284, 21.072], [10.579, 5.344, 23.15], [8.481, 6.786, 15.815], [2.732, 5.236, 20.855], [7.908, 3.594, 24.244], [3.92, 7.07, 22.67], [7.339, 10.286, 20.739], [2.524, 7.157, 20.896], [10.579, 8.839, 23.161], [3.914, 10.593, 22.674], [3.914, 3.581, 22.665], [3.953, 5.327, 24.624], [10.58, 1.842, 23.157], [1.512, 1.842, 24.687], [1.51, 5.342, 24.682], [7.91, 10.592, 24.252], [9.438, 6.934, 20.387], [3.142, 2.136, 17.503], [1.191, 3.592, 22.866], [2.664, 10.588, 24.262], [6.764, 8.837, 24.676], [1.192, 10.589, 22.878], [9.689, 2.132, 18.974], [6.899, 2.324, 16.073], [6.758, 5.341, 24.674], [1.819, 3.058, 15.356], [9.2, 5.348, 24.615], [8.767, 5.16, 17.127], [4.869, 2.343, 19.436], [7.422, 0.393, 15.738], [8.746, 3.833, 18.639], [2.662, 7.084, 24.255], [4.656, 9.016, 19.342], [8.556, 8.705, 20.62], [5.322, 1.841, 23.154], [5.792, 1.629, 20.962], [6.76, 1.847, 24.677], [8.438, 1.215, 20.087], [9.806, 1.49, 14.562], [5.331, 8.836, 23.152], [6.926, 9.204, 17.014], [6.438, 10.591, 22.868], [2.741, 9.29, 17.717], [2.663, 3.588, 24.253], [6.445, 7.086, 22.854], [0.719, 7.757, 20.114], [5.599, 8.943, 21.068], [6.806, 8.549, 14.88], [3.943, 0.463, 19.191], [10.377, 3.723, 14.447], [0.633, -0.031, 16.447], [1.308, 7.366, 14.506], [6.44, -0.037, 13.53], [1.695, 3.531, 12.84], [0.348, 4.082, 10.631], [3.537, 5.225, 17.209], [0.517, 1.927, 21.067], [0.95, 7.74, 16.201], [9.1, 1.581, 17.146], [3.385, 0.314, 17.005], [3.879, 7.064, 19.406], [0.365, 8.829, 18.035], [5.669, 7.689, 17.904], [8.839, 9.383, 17.378], [2.942, 0.494, 15.35], [9.277, 9.21, 14.812], [8.206, 3.789, 15.628], [9.55, 0.281, 15.797], [2.983, 7.152, 14.395], [10.651, 4.646, 16.575], [4.969, 5.815, 18.148], [3.288, 2.241, 13.88]]}, "run_times": ["melt and quench of 2 cells with the learned potential PET-MAD, 64 runs (170 atoms): 2,051 to 5,493 s each on 4 vCPUs (AMD EPYC, Intel Xeon).", "r²SCAN relaxation, 128 runs (170 atoms): 131 to 1,350 s each on 16 vCPUs (AMD EPYC, Intel Xeon).", "HSE06 single point, 4 runs (170 atoms): 487 to 845 s each on 16 vCPUs (AMD EPYC, Intel Xeon)."]}